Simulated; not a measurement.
{"material": "amorphous Si₇₁Al₂₉ oxide", "family": "silicate glasses and oxynitrides", "design": {"base": "Si", "second": "Al", "second_percent": 29, "third": null, "third_percent": 0, "fourth": null, "fourth_percent": 0, "nitrogen": 0}, "nominal_atomic_percent": {"Al": 10.16, "O": 64.97, "Si": 24.87}, "method": "One cell of this glass, which learned potentials quenched from the melt and DFT then relaxed. One cell's values scatter about the glass's. Springs kept the hot anions from pairing. So fast a quench leaves more disorder than a real glass has, and the composition may really crystallise or unmix. VASP then calculated the cells in r²SCAN+rVV10 at one k-point, without spin. A cell counts as relaxed if no force is over 0.15 eV/Å. A learned potential proposes how the ions follow a strain or a field, and directions in which it slides are pinned. That can leave one cell's modulus a fifth too high. The moduli are Voigt's averages, an upper bound. Neighbours are counted within 1.32 times the cation's usual distance to its three nearest anions, and their means are over the cations. The mean bond length averages each kind of bond's median. The formation energy is from the elements' crystals and molecules, whose runs had their own cutoff and k-meshes, with no correction. The electrons' responses are plain r²SCAN's. The spectrum is of independent electrons on a finer mesh, with the empty bands raised by HSE06's shift. Tauc's line is fitted where α is 30,000 to 200,000 per cm, and no gap is given where it ends well below the cells' lowest transitions. The index is at 633 nm, from ε∞ in a finite field, with that spectrum's dispersion.", "check_against_measurements": {"summary": "Against measurements on dense films and bulk glasses of oxides and oxynitrides, this method's mean error, and its root-mean-square error in a change, were: density 1% low and 5% (45 cases); Young's modulus 18% low and 21% (29 cases); index 1% high and 3% (34 cases); dielectric constant κ 3% low and 37% (76 cases); Tauc gap 13% low and 23% (31 cases, and 1 with no value). Over amorphous materials of all sorts, they were 1% high and 2% for 50 bond lengths, and 1% high and 13% for 53 coordination numbers. No formation energy or thermal conductivity was compared.", "properties": {"density": {"bar": "met", "least_change_taken_as_resolved": "12%"}, "Young's modulus": {"bar": "missed, with an error in a change of 21% (23% among films), against a bar of 11% and 64% for predicting no change", "least_change_taken_as_resolved": "26%"}, "refractive index": {"bar": "missed, with an error in a change of 4.1% among films, against a bar of 3.5% and 19% for predicting no change", "least_change_taken_as_resolved": "7%"}, "dielectric constant κ": {"bar": "missed, with an error in a change of 37% (45% among films), against a bar of 15% and 90% for predicting no change", "least_change_taken_as_resolved": "57%"}, "Tauc gap": {"bar": "missed, with an error in a change of 23%, against a bar of 9% and 39% for predicting no change", "least_change_taken_as_resolved": "26%"}, "mean bond length": {"bar": "missed, with an error in a change of 2.7% among films, against a bar of 2% and 22% for predicting no change", "least_change_taken_as_resolved": "4%"}, "mean coordination number": {"bar": "missed, with an error in a change of 13% (15% among films), against a bar of 10% and 69% for predicting no change", "least_change_taken_as_resolved": "17%"}}}, "atoms_in_the_cell": {"Al": 10, "O": 63, "Si": 24}, "density_g_per_cm3": 2.503, "youngs_modulus_gpa": 84.961, "mean_coordination": 4.0, "mean_bond_length_angstrom": 1.656, "formation_energy_ev_per_atom": -2.995, "static_dielectric_constant": 4.974, "refractive_index": 1.531, "tauc_gap_ev": 6.629, "bulk_modulus_gpa": 52.847, "shear_modulus_gpa": 34.48, "electronic_dielectric_constant": 2.317, "hse06_gap_between_levels_at_gamma_ev": 6.249, "failures": [], "structure_from_the_learned_potential": {"cubic_cell_side_angstrom": 10.965, "positions_angstrom": {"Al": [[3.117, 4.954, 8.427], [10.176, 1.823, 8.429], [1.908, 2.807, 6.924], [4.19, 0.036, 3.101], [8.204, 7.38, 3.495], [4.083, 8.029, 7.286], [8.614, 2.957, 1.812], [6.0, 5.317, 9.186], [0.167, 5.729, 3.516], [0.706, 10.054, 10.015]], "O": [[5.89, 10.786, 3.277], [2.086, 9.136, 9.576], [0.364, 6.963, 6.382], [3.611, 4.445, 3.779], [9.211, 7.17, 8.297], [7.174, 9.306, 9.955], [8.445, 0.721, 3.503], [0.58, 10.855, 0.787], [8.907, 3.318, 3.444], [5.013, 6.905, 6.318], [4.995, 5.425, 10.593], [9.674, 9.102, 5.944], [0.418, 2.206, 7.333], [4.915, 4.394, 8.034], [3.462, 9.851, 4.151], [3.226, 10.865, 1.614], [2.82, 8.918, 6.535], [2.729, 4.311, 1.379], [7.864, 4.912, 8.975], [10.336, 5.269, 2.069], [2.815, 6.961, 10.939], [5.212, 8.017, 0.066], [7.453, 10.817, 6.105], [10.325, 8.991, 9.905], [10.524, 1.675, 4.778], [4.0, 1.752, 3.478], [6.829, 3.034, 10.057], [7.637, 9.914, 1.583], [0.751, 6.872, 9.241], [2.03, 2.001, 0.475], [2.143, 2.602, 5.103], [3.434, 2.385, 7.627], [6.202, 0.564, 10.882], [9.663, 6.505, 10.716], [10.004, 2.088, 1.176], [4.543, 2.633, 0.271], [6.916, 6.687, 4.368], [6.989, 2.381, 1.573], [0.233, 4.778, 4.978], [4.764, 3.21, 5.604], [9.618, 3.024, 9.596], [1.315, 1.178, 2.96], [7.501, 5.75, 6.668], [7.952, 9.194, 4.025], [8.479, 4.391, 0.597], [2.66, 3.985, 9.764], [4.898, 8.974, 8.501], [8.66, 1.153, 7.965], [8.089, 2.298, 5.665], [6.16, 1.945, 7.414], [6.422, 6.96, 8.925], [0.026, 0.748, 9.64], [1.781, 4.659, 7.155], [1.598, 0.142, 5.482], [9.997, 4.913, 7.337], [7.198, 8.295, 6.408], [9.964, 7.164, 4.116], [8.84, 0.238, 10.788], [8.209, 6.83, 1.88], [4.241, 6.35, 2.022], [3.167, 6.785, 8.401], [1.014, 8.793, 4.619], [1.772, 6.164, 3.076]], "Si": [[3.053, 5.366, 2.568], [5.911, 8.346, 9.57], [2.198, 7.529, 9.57], [6.551, 6.873, 5.91], [7.409, 10.519, 3.06], [8.295, 3.726, 10.03], [3.708, 2.983, 4.398], [10.25, 0.892, 0.185], [7.425, 10.466, 0.065], [4.884, 2.911, 7.178], [9.214, 5.858, 1.127], [8.999, 2.026, 4.363], [8.09, 9.408, 5.727], [2.311, 9.636, 5.206], [3.032, 3.272, 0.192], [7.568, 1.315, 6.837], [6.068, 2.14, 0.287], [1.102, 1.344, 4.542], [8.675, 5.759, 7.748], [1.907, 0.76, 1.507], [10.754, 8.05, 5.31], [4.367, 6.689, 0.447], [10.22, 7.449, 9.542], [0.364, 5.327, 6.464]]}}, "structure_relaxed_by_dft": {"cubic_cell_side_angstrom": 10.9, "positions_angstrom": {"Al": [[3.102, 4.935, 8.381], [10.121, 1.791, 8.379], [1.908, 2.776, 6.905], [4.173, 0.058, 3.07], [8.155, 7.346, 3.444], [4.061, 7.965, 7.236], [8.533, 2.955, 1.822], [5.973, 5.257, 9.147], [0.162, 5.695, 3.477], [0.702, 9.997, 9.983]], "O": [[5.862, 10.714, 3.241], [2.084, 9.097, 9.526], [0.388, 6.911, 6.325], [3.593, 4.465, 3.812], [9.154, 7.134, 8.191], [7.186, 9.242, 9.861], [8.394, 0.747, 3.488], [0.554, 10.786, 0.811], [8.792, 3.361, 3.451], [4.963, 6.825, 6.262], [4.983, 5.385, 10.56], [9.627, 9.05, 5.924], [0.403, 2.201, 7.271], [4.878, 4.351, 8.003], [3.445, 9.847, 4.157], [3.206, 10.795, 1.594], [2.783, 8.848, 6.508], [2.727, 4.303, 1.412], [7.822, 4.857, 8.893], [10.288, 5.237, 2.02], [2.806, 6.923, 10.894], [5.21, 7.986, 0.052], [7.385, 10.739, 6.059], [10.254, 8.936, 9.854], [10.442, 1.709, 4.761], [3.996, 1.781, 3.415], [6.758, 3.014, 9.982], [7.633, 9.855, 1.557], [0.754, 6.824, 9.171], [1.968, 2.01, 0.503], [2.151, 2.58, 5.088], [3.408, 2.319, 7.616], [6.138, 0.533, 10.8], [9.582, 6.423, 10.586], [9.947, 2.108, 1.219], [4.48, 2.599, 0.264], [6.857, 6.633, 4.285], [6.928, 2.349, 1.559], [0.246, 4.721, 4.919], [4.755, 3.152, 5.595], [9.567, 2.978, 9.556], [1.305, 1.15, 2.975], [7.462, 5.672, 6.575], [7.925, 9.14, 3.989], [8.394, 4.363, 0.59], [2.615, 3.984, 9.717], [4.905, 8.93, 8.41], [8.621, 1.09, 7.931], [8.013, 2.302, 5.67], [6.119, 1.89, 7.425], [6.398, 6.892, 8.858], [0.053, 0.752, 9.594], [1.796, 4.622, 7.103], [1.549, 0.144, 5.506], [9.954, 4.86, 7.284], [7.152, 8.209, 6.347], [9.894, 7.114, 4.086], [8.778, 0.305, 10.706], [8.164, 6.816, 1.826], [4.244, 6.352, 2.043], [3.168, 6.749, 8.363], [1.005, 8.758, 4.559], [1.757, 6.181, 3.063]], "Si": [[3.048, 5.377, 2.586], [5.91, 8.297, 9.485], [2.192, 7.492, 9.524], [6.499, 6.793, 5.834], [7.384, 10.464, 3.03], [8.236, 3.685, 9.963], [3.701, 2.982, 4.378], [10.193, 0.932, 0.2], [7.398, 10.407, 0.04], [4.853, 2.856, 7.173], [9.154, 5.818, 1.085], [8.919, 2.059, 4.359], [8.041, 9.337, 5.692], [2.284, 9.592, 5.192], [2.983, 3.268, 0.211], [7.516, 1.282, 6.82], [6.001, 2.109, 0.276], [1.08, 1.347, 4.549], [8.623, 5.707, 7.67], [1.88, 0.749, 1.516], [10.697, 8.001, 5.268], [4.365, 6.664, 0.461], [10.151, 7.403, 9.449], [0.382, 5.272, 6.407]]}}, "run_times": ["melt and quench on the learned potential PET-MAD-S 1.6, 3 runs (100 atoms): 3,756 to 4,648 s each on 4 vCPUs (Intel Xeon).", "r²SCAN+rVV10 relaxation in VASP, 6 runs (97 to 100 atoms): 275 to 786 s each on 16 vCPUs (AMD EPYC, Intel Xeon).", "r²SCAN response to a field in VASP, 4 runs (97 to 100 atoms): 789 to 2,468 s each on 16 vCPUs (AMD EPYC, Intel Xeon).", "r²SCAN response to a field in VASP (again, by damped steps, as the Born charges had missed their sum rule) (100 atoms): 1,087 s on 16 vCPUs (Intel Xeon).", "r²SCAN+rVV10 force constants in VASP, 4 runs (97 to 100 atoms): 350 to 526 s each on 16 vCPUs (AMD EPYC, Intel Xeon).", "r²SCAN+rVV10 elastic constants in VASP, 6 runs (97 to 100 atoms): 582 to 709 s each on 16 vCPUs (AMD EPYC, Intel Xeon).", "HSE06 levels in VASP, 4 runs (97 to 100 atoms): 104 to 177 s each on 16 vCPUs (AMD EPYC, Intel Xeon).", "r²SCAN optical spectrum in VASP, 4 runs (97 to 100 atoms): 331 to 830 s each on 16 vCPUs (AMD EPYC, Intel Xeon).", "melt and quench on the learned potential PET-MAD-S 1.6 (with VASP's single points, to correct its pressure), 3 runs (97 to 100 atoms): 5,642 to 8,806 s each on 4 vCPUs (AMD EPYC)."]}